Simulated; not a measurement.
{"formula": "HgGeSe", "space_group": "Pmn2_1", "property": "dielectric response", "method": {"name": "r²SCAN perturbation theory for the field, and r²SCAN+rVV10 finite displacements for the vibrations, at 0 K", "program": "dft", "known_error": "In our tests against measurements, in r²SCAN, electronic permittivities of main-group and closed-shell compounds were typically 4% too high (65 crystals), and static ones under 20 were 4% off (85, mostly measured at room temperature)."}, "notes": ["In our tests on crystals that have gaps under 1.5 eV and no Pb or Bi, the electronic permittivity was up to 40% off.", "The indices and the reflectance, at normal incidence, hold well below the gap and above the vibrations, and the polarisability is by Clausius and Mossotti's relation. A single permittivity is a mean over directions, and the single index and the reflectance follow from the mean electronic permittivity. The principal indices are listed lowest first, and the birefringence is their spread.", "Tensors have x along a and y in the plane of a and b, and a Born tensor is that of the atom at its site's listed position, with a row for each direction of the field.", "The listed frequencies are harmonic, at Γ and transverse, with each degenerate set given once. Stability away from Γ wasn't calculated.", "The static permittivity is for a cell that keeps its shape, so it leaves out any part from a piezoelectric strain.", "The values leave out spin–orbit coupling."], "caution": "Some of these results are doubtful; see the notes after them.", "values": {"static_permittivity": 18.9, "electronic_permittivity": 13.6, "ionic_permittivity": 5.32, "refractive_index": 3.69, "principal_refractive_indices": [3.483, 3.77, 3.805], "birefringence": 0.321, "reflectance_below_the_gap": 0.329, "electronic_polarisability_Å3_per_formula_unit": 15.2, "static_permittivity_tensor": [[15.8, 0, 0], [0, 16.2, 0], [0, 0, 24.8]], "electronic_permittivity_tensor": [[12.1, 0, 0], [0, 14.2, 0], [0, 0, 14.5]], "born_charges_e": [{"site": "Hg", "mean": 0.18, "tensor": [[-0.03, 0, 0], [0, 0.25, 0.25], [0, 0.09, 0.32]]}, {"site": "Ge", "mean": 2.58, "tensor": [[2.53, 0, 0], [0, 2.14, -0.18], [0, 0.7, 3.08]]}, {"site": "Se", "mean": -2.76, "tensor": [[-2.5, 0, 0], [0, -2.4, 0.65], [0, 1.19, -3.39]]}], "infrared_active_frequencies_cm-1": [15, 33, 36, 40, 62, 71, 115, 158, 171, 185, 221, 223], "permittivity_that_each_adds": [0.93, 0.04, 0.02, 0.02, 0.04, 0.07, 0.0, 2.31, 1.18, 0.03, 0.1, 0.57], "other_optical_frequencies_cm-1": [28, 57, 162], "highest_polar_longitudinal_frequency_cm-1": 236}, "structure": {"cell": {"a": 3.644, "b": 7.457, "c": 5.806}, "sites": [["Hg", "2a", 0, 0.0284, 0], ["Ge", "2a", 0, 0.6318, 0.353], ["Se", "2a", 0, 0.6026, 0.7954]], "relaxed_in": "r²SCAN+rVV10", "starting_structure": "a calculated one from the Alexandria database"}, "ground_state": {"method": "r²SCAN+rVV10", "program": "dft", "energy_above_hull_meV_per_atom": 83, "magnetic_order": "none"}, "notes_on_the_results": {"notes": ["The least direct gap is only 1.11 eV in r²SCAN, whose gaps are usually too narrow, so the electronic permittivity and the figures that follow from it may be too large. In our tests r²SCAN's ε∞ was 7% above measurement in GaAs, but 29% in Cu₂O, whose band edge has d states.", "Of the 5.32 that the ions add to the mean permittivity, 2.31 comes from the vibration at 158 cm⁻¹ (kinetic energy 51% Ge and 49% Se), 1.18 from that at 171 cm⁻¹ (50% Se and 50% Ge) and 0.93 from that at 15 cm⁻¹ (44% Hg, 31% Se and 25% Ge). The polar vibrations' mean frequency, weighted by what each adds and taken over inverse squares, is 35 cm⁻¹.", "The lowest optical vibration's kinetic energy is 44% Hg, 31% Se and 25% Ge, and the highest one's 52% Ge and 47% Se.", "The lowest frequency is too near zero to tell whether the crystal would distort, since for such a vibration a real one under 20 cm⁻¹ can't be told from an imaginary one.", "The stiffness against its softest strain is too small, or too uncertain, to tell whether the structure is mechanically stable.", "The remaining notes are on the crystal's structure and ground state.", "The crystal's relaxation moved far from the starting structure.", "Another structure of this formula, one from Alexandria in space group P2_1/m, lies 12 meV per atom below the crystal.", "In r²SCAN+rVV10, a gap as narrow as this crystal's is often half the real one, or less."]}, "run_times": {"this_property": ["r²SCAN+rVV10 finite-difference Γ-point phonons with their ground state (6 atoms, 144 k-points): 53 s on 16 vCPUs (AMD EPYC).", "r²SCAN DFPT permittivity and Born charges with their ground state (6 atoms, 144 k-points, 576-point k-mesh for the density and further k-points of its own for the field's response): 54 s on 16 vCPUs (AMD EPYC).", "Together these used 29 vCPU-minutes."]}}